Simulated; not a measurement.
{"formula": "Ra2MnNpO6", "space_group": "Fm-3m", "property": "magnetic ground state among collinear orders", "method": {"name": "r²SCAN+U (U = 1.7 eV on Mn)", "program": "dft", "known_error": "On oxides and halides with a U in our tests, it told rightly whether a magnet has a net moment or is an antiferromagnet in 158 of 184, missed measured ordered moments by 0.3 μB on average, and gave an order to 10 of 11 that really have none."}, "notes": ["The moments are spins alone, and a site's is that within a sphere whose radius is about 0.4 of its atom's shortest bond.", "The values with spin–orbit coupling rest on a further run, with no atom moved and the spins started along c. All the others leave it out. A small change in an actinide's spin doesn't show that the coupling matters little.", "Nearly all the compounds of Ra from which the hull is built are copies of like elements' compounds, so a missing competing phase is likelier than usual.", "A partly filled 5f shell has several states in r²SCAN, and a calculation can end in one that is up to 0.1 eV per atom above the lowest, with another gap and another ranking of the magnetic orders.", "The moments on neptunium are the spins alone, without the orbital moment, which opposes the spin and is usually as large or larger. The real moments on neptunium, and their order, may be quite different, or they may vanish.", "The fillings of the 5f orbitals in these states weren't compared, so some of the difference between them may not be a coupling of the spins.", "r²SCAN puts the filled 5f levels of neptunium too high and the empty ones too low, so the real gap may be much wider than r²SCAN's, as it was by 1.5 to 2 eV in our tests of three dioxides.", "With spin–orbit coupling a gap in r²SCAN+U is usually too narrow, so it needn't be nearer the real one than the gap without."], "caution": "Some of these results are doubtful; see the notes after them.", "structure": {"cell": {"a": 8.531}, "sites": [["Ra", "8c", 0.25, 0.25, 0.25], ["Mn", "4a", 0, 0, 0], ["Np", "4b", 0.5, 0.5, 0.5], ["O", "24e", 0.2556, 0, 0]], "relaxed_in": "r²SCAN+U (U = 1.7 eV on Mn)", "starting_structure": "a guess, made by putting other elements into another crystal's structure, with its cell estimated from like compounds, by learned potentials and a fit to DFT's volumes"}, "values": {"magnetic_order": "ferromagnetic", "kind_of_order_is_decided_in_this_method": true, "net_moment_μB_per_formula_unit": 6.0, "magnetisation_T": 0.45, "site_moments_μB": {"Mn": 4.15, "Np": 1.29, "O": -0.04}, "with_spin_orbit": {"sizes_of_spin_moments_μB": {"Mn": 4.16, "Np": 1.19}, "net_spin_moment_μB_per_formula_unit": 5.93}, "without_it_on_the_same_k_points": {"sizes_of_spin_moments_μB": {"Mn": 4.15, "Np": 1.29}, "net_spin_moment_μB_per_formula_unit": 6.0}, "list_of_orders": [{"order": "parallel spins", "energy_meV_per_magnetic_atom": 0}, {"order": "spins opposed in 1/4 of the Mn–Np pairs at 4.27 Å", "energy_meV_per_magnetic_atom": 28}, {"order": "spins opposed in 1/3 of the Mn–Np pairs at 4.27 Å", "energy_meV_per_magnetic_atom": 34}, {"order": "spins opposed in half of the Mn–Np pairs at 4.27 Å", "energy_meV_per_magnetic_atom": 56}, {"order": "Mn opposed to Np (spins opposed in all of the Mn–Np pairs at 4.27 Å) (0.8 μB on Np)", "energy_meV_per_magnetic_atom": 108}]}, "ground_state": {"method": "r²SCAN+U", "program": "dft", "energy_above_hull_meV_per_atom": 0}, "notes_on_the_results": {"notes": ["By their coarse meshes of k-points, the list's energies can be several meV off.", "The pairs that O bridges at over 140° are Mn–O–Np at 4.27 Å (180°).", "This is the lowest state found from seven collinear starts. The list's distances and energies, per Mn or Np atom, are from rougher runs with fewer k-points, on the structure relaxed from parallel spins. With the two compared states relaxed and with the full k-points, the best other state of short period (spins opposed in 1/3 of the pairs at 4.27 Å) lies 33 meV per Mn or Np atom higher. An order that turns over less often, as with two layers up and two down, or unevenly, as with one spin in four, lies closer to parallel spins, at +27 meV per Mn or Np atom with the full k-points, but isn't counted as the best other state. The list leaves out further states, from +70 up."]}}